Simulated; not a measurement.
{"formula": "Na3LiCuTeO6", "space_group": "C2", "property": "Bader charges", "method": {"name": "r²SCAN+U (U = 3 eV on Cu), with Bader's analysis of the density", "program": "our DFT code", "known_error": "In our tests on over 100 crystals, our DFT code's and VASP's mean charges of an element differed by 0.01 e in the median, and by about 0.3 e at most, in perchlorates, where our DFT code's match a calculation with all the electrons."}, "notes": ["A Bader charge is not an oxidation state: in a salt it's usually smaller, and in an alloy it also counts how the atoms share the space.", "Our own script averages the atoms' charges, and gives any maximum of the density on a bond between two like atoms of a non-metal or metalloid to those atoms.", "The values leave out spin–orbit coupling.", "The remaining notes are on the crystal's structure and ground state.", "In our tests on ten oxides and oxychlorides of divalent Cu, the gap in r²SCAN with a U missed measured ones by 0.4 eV on average, and was from 1.0 too narrow to 0.4 too wide.", "r²SCAN+U can choose the wrong magnetic order, or give one to a crystal that really has none."], "caution": "The crystal's structure or ground state is in some doubt; see the notes after the results.", "structure": {"cell": {"a": 5.522, "b": 8.939, "c": 5.705, "beta": 111.6}, "sites": [["Na", "2a", 0, 0, 0], ["Na", "2a", 0, 0.3204, 0], ["Na", "2a", 0, 0.6708, 0], ["Li", "2b", 0, 0.1597, 0.5], ["Cu", "2b", 0, 0.8283, 0.5], ["Te", "2b", 0, 0.4911, 0.5], ["O", "4c", 0.2044, 0.6546, 0.709], ["O", "4c", 0.2111, 0.3428, 0.7237], ["O", "4c", 0.2408, 0.4897, 0.3167]], "relaxed_in": "r²SCAN+U (U = 3 eV on Cu)", "starting_structure": "a calculated one from the Open Quantum Materials Database"}, "values": {"mean_charges_e": {"Na": 0.87, "Li": 0.9, "Cu": 1.19, "Te": 3.35, "O": -1.34}, "mean_basin_volumes_Å3": {"Na": 7.8, "Li": 3.1, "Cu": 9.7, "Te": 8.6, "O": 14.4}}, "ground_state": {"method": "r²SCAN+U", "program": "our DFT code", "energy_above_hull_meV_per_atom": 10, "magnetic_order": "ferromagnetic", "kind_of_order_is_decided_in_this_method": false}, "notes_on_the_results": {"notes": ["The remaining notes are on the crystal's structure and ground state.", "The magnetic order is undecided, since the lowest states are too close to rank with confidence.", "The gap depends on the order: in r²SCAN+U and on the same k-points, another state, with opposed spins and no net moment, has a gap that is 0.06 eV wider."]}, "run_times": {"this_property": ["Our DFT code, r²SCAN+U single point with Bader charges (12 atoms, 294 k-points, spin-polarised): 55 s on 16 vCPUs (Intel Xeon)."]}}